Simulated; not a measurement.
{"formula": "Nd(IO3)3", "space_group": "P2_1/c", "property": "point defect", "of": {"defect": "F on O's site", "site": ["O", "4e", 0.1349, 0.5975, 0.4911]}, "method": {"name": "DD-RSH-CAM supercell at one k-point, with the atoms held where r²SCAN left them after a search in PBEsol, and corrected for its size", "program": "VASP 6.6.1, with our DFT code for the band gap and the permittivities, and pydefect 0.10.1 for the correction", "known_error": "Seventeen donors' levels were 0.19 eV from measured ones on average, but the six deeper than 0.1 eV were 0.4 off and the worst 1.7."}, "notes": ["VASP then ran DD-RSH-CAM on three of the defect's structures and on the perfect cell, with the atoms held. Those are the states that were stable in r²SCAN or might become so, and the hybrid hasn't tested any other charge. The valence-band top is the perfect cell's highest level, moved by r²SCAN's step from its k-point to the true top, and the gap of 6.3 eV is DD-RSH-CAM's by our DFT code. These values leave out spin–orbit coupling, which narrows the ground state's gap by 0.09 eV. The 4f electrons of Nd are held in the core, so any band edge, level or trapping that they would bring is left out. DD-RSH-CAM's share of exact exchange falls from 100% at short range to 25% at long range, which is the inverse of the crystal's electronic permittivity, and is half way between at 0.4 Å.", "Only the nearest neighbours are listed, so longer bonds may be left out.", "In our tests on nine oxides of Zn, Cd or main-group metals, DD-RSH-CAM's gap was always wider than the measured one, by 0.7 eV on average. So this gap may be too wide, and levels may lie nearer one edge or both than is given.", "The remaining notes are on the crystal's structure and ground state.", "Nd is calculated as trivalent, with its 4f electrons held in the core, so their moment and levels are left out. Its PAW file is pslibrary's, regenerated with an added f projector that was set by agreement with VASP.", "The gap in r²SCAN is usually too narrow, but the 4f levels that are left out, above all Pr's and Tb's, can really lie inside a wide gap, and make the real one narrower still.", "The ground state's values with spin–orbit coupling are our DFT code's without it, plus the changes that VASP finds in r²SCAN, since our DFT code can't add it with our PAW files that hold 4f electrons in the core."], "caution": "Some of these results are doubtful; see the notes after them.", "structure": {"cell": {"a": 8.866, "b": 5.947, "c": 16.839, "beta": 114.56}, "sites": [["Nd", "4e", 0.1396, 0.2313, 0.0996], ["I", "4e", 0.0703, 0.1863, 0.3507], ["I", "4e", 0.3591, 0.6393, 0.5225], ["I", "4e", 0.4168, 0.5916, 0.801], ["O", "4e", 0.0609, 0.0528, 0.703], ["O", "4e", 0.0931, 0.0894, 0.458], ["O", "4e", 0.0952, 0.609, 0.67], ["O", "4e", 0.1349, 0.5975, 0.4911], ["O", "4e", 0.3338, 0.5892, 0.8829], ["O", "4e", 0.3428, 0.1834, 0.2548], ["O", "4e", 0.3595, 0.0859, 0.9471], ["O", "4e", 0.3702, 0.5003, 0.1329], ["O", "4e", 0.4028, 0.0304, 0.1194]], "relaxed_in": "r²SCAN", "starting_structure": "a calculated one from the Materials Project"}, "values": {"host_band_gap_eV": 6.31, "stable_charges": [1, -1], "transition_levels": [{"charges": "+1/-1", "above_valence_band_eV": 3.42, "below_conduction_band_eV": 2.88}]}, "ground_state": {"method": "r²SCAN", "program": "our DFT code", "energy_above_hull_meV_per_atom": 0, "magnetic_order_without_4f_moments": "none"}, "notes_on_the_results": {"notes": ["Charges from +1 to −1 were calculated, in a supercell of 104 atoms whose images lie 10.7 Å apart. There, at one mean-value k-point, away from Γ, VASP relaxed twelve defect structures with PBEsol, and then, with r²SCAN, the best at each charge that the defect held. A relaxation stops, often at its first step in the second functional, once it is predicted to gain under 4 meV more in the first or 8 meV in the second, and that gain is counted. One that runs out of steps may have up to 50 meV left. The size correction (after Kumagai and Oba) uses a static permittivity of 8.8 to 15.2 by axis. Of three sites it is on the one that is lowest at a charge of +1, by 0.13 and 0.26 eV in PBEsol. Its other charges were started only there, and on another site its levels may differ. Of the nine sites that O has, only three were calculated.", "As the Fermi level rises through the gap, the defect's charge goes from +1 to −1. (+1/−1) lies 3.42 eV above the valence-band top and 2.88 eV below the conduction-band bottom. It takes more than one electron at once (negative U), and there the charge 0 lies 0.17 eV higher.", "Counting from the valence-band top, the study from r²SCAN's energies, in HSE06's gap of 4.9 eV, has (+1/−1) at 2.72 eV. That puts (+1/−1) 2.18 eV below HSE06's conduction-band bottom.", "At a charge of +1, it has 1 I at 2.14 Å, 2 Nd at 2.40 to 2.77 Å and 1 O at 2.55 Å, where O had 1 I at 1.85 Å, 2 Nd at 2.41 to 2.66 Å and 1 O at 2.57 Å. At a charge of −1, it has 2 Nd at 2.27 to 2.36 Å, 3 O at 2.52 to 2.73 Å and 1 I at 2.71 Å, where O had 1 I at 1.85 Å and 2 Nd at 2.41 to 2.66 Å, and lies 0.6 Å off the site, and one O atom has moved 0.9 Å away from the defect's site.", "At a charge of +1, DD-RSH-CAM leaves a force of 0.8 eV/Å, net of any in the perfect cell, on an atom, so that state might gain up to some tenths of an eV by relaxing."]}, "run_times": {"this_property": ["Our DFT code, r²SCAN DFPT permittivity and Born charges with their ground state (52 atoms, 12 k-points, 48-point k-mesh for the field's response in a reduced basis): 26 min on 16 vCPUs (Intel Xeon).", "Our DFT code, RPA@r²SCAN dielectric matrix at one q-point with its ground state (52 atoms, 2 k-points, 3,368 empty bands, 100 eV screening cutoff): 7.7 min on 16 vCPUs (Intel Xeon).", "Our DFT code, DD-RSH-CAM single point (52 atoms, 8 k-points): 5.5 min on 32 vCPUs (Intel Xeon).", "Our DFT code, DD-RSH-CAM's screened stand-in single point with band energies (52 atoms, 8 k-points, bands at 2 k-points): 6.6 min on 32 vCPUs (Intel Xeon).", "Our DFT code, r²SCAN single point (52 atoms, 12 k-points): 10 s on 16 vCPUs (AMD EPYC).", "Our DFT code, HSE06 single point with band energies (52 atoms, 8 k-points, bands at 2 k-points): 5.0 min on 32 vCPUs (Intel Xeon).", "Our DFT code, r²SCAN single point with band energies (52 atoms, 30 k-points, bands at 4 k-points): 18 s on 16 vCPUs (Intel Xeon).", "Our DFT code, r²SCAN DFPT Γ-point phonons, permittivity and Born charges with their ground state (52 atoms, 12 k-points, 48-point k-mesh for the field's response in a reduced basis): 86 min on 16 vCPUs (AMD EPYC).", "pydefect, finite-size charge corrections, 13 runs: 2 to 4 s each on 4 vCPUs (AMD EPYC), summing to 36 s.", "Its runs, timed or not, include those on the perfect crystal, and the semilocal search for the defect's structures."]}}